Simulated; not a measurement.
{"formula": "Pb5Bi17O23(PO4)5", "space_group": "Cm", "property": "effective masses", "method": {"name": "r²SCAN without spin–orbit coupling or phonons, as the bare bands' conductivity masses, averaged over each edge's carriers at 300 K", "program": "The DFT code and BoltzTraP2 26.3.1"}, "notes": ["A carrier's mass is the harmonic mean over directions.", "The distance to the next band is the least at one k-point, among the states within 0.1 eV of the edge.", "A density-of-states mass gives the effective density of states at 300 K, and can lie under the conductivity mass where a band isn't parabolic.", "Spin–orbit coupling on its heavy atoms can change the masses markedly.", "Coordinates of k are in the reciprocal axes of the conventional cell.", "The remaining notes are on the crystal's structure and ground state.", "With spin–orbit coupling a gap in r²SCAN is usually too narrow, so it needn't be nearer the real one than the gap without."], "caution": "Some of these results are doubtful; see the notes after them.", "values": {"electron_mass_mₑ": 0.54, "electron_masses_by_direction_mₑ": {"at 13° from c": 0.41, "along b": 0.55, "at 13° from the normal to the bc plane": 0.76}, "electron_density_of_states_mass_mₑ": 0.52, "effective_density_of_conduction_states_at_300_K_per_cm3": 9.5e+18, "conduction_bottom_at": "Γ", "distance_to_the_next_conduction_band_eV": 0.31, "hole_mass_mₑ": 7.6, "hole_masses_by_direction_mₑ": {"at 8° from c": 5.0, "at 8° from the normal to the bc plane": 6.3, "along b": 31}, "hole_density_of_states_mass_mₑ": 6.0, "effective_density_of_valence_states_at_300_K_per_cm3": 3.7e+20, "valence_top_at": "near k = (0.53, 0, −0.5)", "distance_to_the_next_valence_band_eV": 0.01}, "structure": {"cell": {"a": 15.909, "b": 16.577, "c": 11.402, "beta": 133.15}, "sites": [["Pb", "2a", 0, 0, 0], ["Pb", "2a", 0.0103, 0, 0.6777], ["Pb", "2a", 0.3492, 0, 0.3387], ["Pb", "4b", 0.3495, 0.3315, 0.6906], ["Bi", "2a", 0.0179, 0, 0.3493], ["Bi", "2a", 0.3429, 0, 0.0021], ["Bi", "2a", 0.3667, 0, 0.682], ["Bi", "2a", 0.6887, 0, 0.6781], ["Bi", "2a", 0.705, 0, 0.3804], ["Bi", "4b", 0.0327, 0.3299, 0.6779], ["Bi", "4b", 0.0402, 0.3222, 0.0323], ["Bi", "4b", 0.1798, 0.1449, 0.0158], ["Bi", "4b", 0.1935, 0.1547, 0.3667], ["Bi", "4b", 0.3605, 0.3243, 0.3601], ["Bi", "4b", 0.3657, 0.3303, 0.0312], ["P", "2a", 0.6957, 0, 0.0472], ["P", "4b", 0.0054, 0.3422, 0.3241], ["P", "4b", 0.1927, 0.1534, 0.7077], ["O", "2a", 0.1925, 0, 0.4543], ["O", "2a", 0.2338, 0, 0.0428], ["O", "2a", 0.5934, 0, 0.8627], ["O", "2a", 0.7937, 0, 0.6286], ["O", "2a", 0.811, 0, 0.0895], ["O", "4b", 0.012, 0.0936, 0.2102], ["O", "4b", 0.0175, 0.0934, 0.841], ["O", "4b", 0.0281, 0.2687, 0.2669], ["O", "4b", 0.0629, 0.2788, 0.8821], ["O", "4b", 0.0787, 0.131, 0.5387], ["O", "4b", 0.114, 0.3939, 0.4447], ["O", "4b", 0.1893, 0.2392, 0.7568], ["O", "4b", 0.1912, 0.4242, 0.1233], ["O", "4b", 0.1961, 0.0899, 0.208], ["O", "4b", 0.1963, 0.2594, 0.2253], ["O", "4b", 0.2057, 0.0948, 0.829], ["O", "4b", 0.2965, 0.1412, 0.7255], ["O", "4b", 0.3077, 0.411, 0.8448], ["O", "4b", 0.3339, 0.4113, 0.4705], ["O", "4b", 0.3783, 0.0898, 0.5592], ["O", "4b", 0.4078, 0.2588, 0.5558], ["O", "4b", 0.4108, 0.1061, 0.1718], ["O", "4b", 0.4614, 0.2929, 0.9797], ["O", "4b", 0.4543, 0.1827, 0.3951]], "relaxed_in": "r²SCAN", "starting_structure": "a calculated one from the Materials Project"}, "ground_state": {"method": "r²SCAN", "program": "dft", "energy_above_hull_meV_per_atom": 11, "magnetic_order": "none"}, "notes_on_the_results": {"notes": ["The remaining notes are on the crystal's structure and ground state.", "The crystal's relaxation moved far from the starting structure.", "The ground state's band edges weren't searched for again with spin–orbit coupling, so its gap with that may be too wide.", "Without spin–orbit coupling, a wide gap in r²SCAN of an oxide of Bi is typically within about 10% of the measured edge of absorption."], "on_the_method": {"known_error": "We have no test on bands as narrow as its holes', whose masses depend strongly on the functional, and whose real carriers often hop as small polarons."}}, "run_times": {"this_property": ["r²SCAN single point with band energies, 7 runs (70 atoms, 2×2×2 k-mesh): from 12 s (bands at 1 k-point) to 9.1 min (bands at 320 k-points) on 16 vCPUs, summing to 33 min.", "BoltzTraP2, band interpolation and Boltzmann transport (70 atoms, 13 bands, 390 irreducible k-points): 7 s on 4 vCPUs (Intel Xeon).", "Together these used 8.9 vCPU-hours."]}}